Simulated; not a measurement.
{"formula": "Mg2HgCdSe4", "space_group": "I-42m", "property": "lattice thermal conductivity", "of": {"temperature_K": 300}, "method": {"name": "the phonons' Boltzmann equation with three-phonon, four-phonon and isotope scattering, and wave-like tunnelling between branches, on forces from r²SCAN+rVV10", "program": "The DFT code, phono3py 4.13 and FourPhonon 1.3, with our own scripts for the force constants", "known_error": "In our test of r²SCAN near 300 K on 44 crystals that are bonded in three dimensions, it lay typically 13% above single crystals' measured values and 50% above polycrystals', and one in ten was off by a factor of 2."}, "notes": ["Mg and Hg are ordered here on sites with like surroundings, over which a real sample may mix them at random. The conductivity is the ordered model's. Scattering by disorder is left out, so the disordered alloy's may be several times lower, above all where it mixes unlike masses.", "The conductivity is a mean over directions, for the perfect lattice as it is at 0 K, whether or not that survives to this temperature.", "The force constants were fitted to the forces in 140 randomly displaced supercells, with Born charges found by perturbation theory with r²SCAN.", "The strongest bonds set the cubic forces' share, which says little of a loosely held atom.", "The carriers' medians are weighted by the heat that each mode carries, and that of the free path needn't be the product of the other two. These medians follow whichever modes still carry the heat, so more scattering can raise them.", "Branches are counted from the lowest at each wavevector.", "The phonons' mesh has 1,210 wavevectors, and a listed mode's share of the heat is that of all its equivalent wavevectors together. The modes nearest Γ also stand for the longer waves that the mesh misses, so their shares, and those of the lowest frequencies, depend on the mesh. The four-phonon rates are sampled at random, so the lifetime and share of a mode that is scattered mostly that way can be far off.", "Tunnelling between branches is in the conductivity, and is left out of the shares of the heat and of the medians.", "The grains' walls are taken to scatter every phonon. The values by axis within one grain have the bulk crystal's tunnelling.", "Wavevectors q are in the reciprocal axes of the conventional cell.", "The values leave out spin–orbit coupling.", "The remaining notes are on the crystal's structure and ground state.", "The gap in r²SCAN+rVV10 is typically 20 to 30% too narrow, by our tests.", "With spin–orbit coupling a gap in r²SCAN+rVV10 is usually too narrow, so it needn't be nearer the real one than the gap without."], "structure": {"cell": {"a": 6.047, "c": 11.946}, "sites": [["Mg", "4d", 0, 0.5, 0.25], ["Hg", "2a", 0, 0, 0], ["Cd", "2b", 0, 0, 0.5], ["Se", "8i", 0.2481, 0.2481, 0.3686]], "relaxed_in": "r²SCAN+rVV10", "starting_structure": "a calculated one from the Alexandria database"}, "values": {"conductivity_W_per_m_K": 1.9, "conductivity_by_axis_W_per_m_K": {"a": 2.2, "b": 2.2, "c": 1.3}, "isotopically_pure_conductivity_W_per_m_K": 1.9, "conductivity_in_100_nm_grains_W_per_m_K": 1.3, "conductivity_by_axis_within_one_100_nm_grain_W_per_m_K": {"a": 1.6, "b": 1.6, "c": 0.73}, "frequency_below_which_heat_is_carried_in_100_nm_grains_cm-1": {"50%": 63, "90%": 106}, "percent_of_heat_by_the_lowest_three_branches_in_100_nm_grains": 36, "lattice_thermal_diffusivity_mm2_per_s": 1.3, "isochoric_heat_capacity_MJ_per_m3_K": 1.43, "heat_carriers": {"median_free_path_nm": 15, "median_speed_km_per_s": 1.8, "median_lifetime_ps": 10, "percent_of_heat_capacity_that_carries_half_the_heat": 1.5}, "frequency_below_which_heat_is_carried_cm-1": {"50%": 28, "90%": 96}, "percent_of_heat_by_frequency_cm-1": {"0 to 20": 40, "20 to 40": 14, "40 to 60": 8, "60 to 80": 19, "80 to 100": 10, "100 to 120": 5, "over 120": 4}, "percent_of_heat_by_branch": {"1": 25, "2": 19, "3": 11, "4": 2, "5": 2, "6": 2, "7 to 24": 39}, "modes_that_carry_the_most_heat": [{"branch": 1, "at": "q = (1/11, 0, 0)", "equivalent_wavevectors": 4, "frequency_cm-1": 9, "speed_km_per_s": 1.7, "lifetime_ps": 300, "percent_of_heat": 5.5}, {"branch": 2, "at": "q = (1/11, 0, 0)", "equivalent_wavevectors": 4, "frequency_cm-1": 10, "speed_km_per_s": 1.9, "lifetime_ps": 230, "percent_of_heat": 5.2}, {"branch": 3, "at": "q = (1/11, 0, 0)", "equivalent_wavevectors": 4, "frequency_cm-1": 17, "speed_km_per_s": 3.3, "lifetime_ps": 53, "percent_of_heat": 3.5}, {"branch": 1, "at": "q = (1/11, 0, 1/5)", "equivalent_wavevectors": 8, "frequency_cm-1": 9, "speed_km_per_s": 1.2, "lifetime_ps": 210, "percent_of_heat": 3.5}, {"branch": 3, "at": "q = (0, 0, 1/5)", "equivalent_wavevectors": 2, "frequency_cm-1": 19, "speed_km_per_s": 3.3, "lifetime_ps": 70, "percent_of_heat": 2.7}, {"branch": 1, "at": "q = (0, 0, 1/5)", "equivalent_wavevectors": 2, "frequency_cm-1": 11, "speed_km_per_s": 1.8, "lifetime_ps": 180, "percent_of_heat": 2.1}, {"branch": 2, "at": "q = (0, 0, 1/5)", "equivalent_wavevectors": 2, "frequency_cm-1": 11, "speed_km_per_s": 1.8, "lifetime_ps": 180, "percent_of_heat": 2.1}, {"branch": 2, "at": "q = (1/11, 0, 1/5)", "equivalent_wavevectors": 8, "frequency_cm-1": 17, "speed_km_per_s": 1.9, "lifetime_ps": 48, "percent_of_heat": 2.0}], "heat_capacity_weighted_anharmonic_linewidth_percent_of_frequency": 2.6, "cubic_forces_at_classical_thermal_displacements_percent_of_harmonic": 24, "four_phonon_percent_of_heat_carrying_phonons_scattering": 28, "tunnelling_percent_of_conductivity": 6}, "ground_state": {"method": "r²SCAN+rVV10", "program": "dft", "energy_above_hull_meV_per_atom": 26, "magnetic_order": "none"}, "notes_on_the_results": {"notes": ["The conductivity would be 43% higher without four-phonon scattering, and 1% lower in the relaxation-time approximation.", "Our own correction for the longest sound waves, which phono3py's mesh samples poorly, gives 13% of the conductivity.", "Tunnelling isn't calculated again for the mean values without four-phonon scattering, with one isotope of each element and in grains, but is held at 0.11 W/(m K).", "By the fitted force constants, the lowest optical mode at Γ is 36 cm⁻¹, moving the atoms mostly along c, with 47% of its kinetic energy on Hg, 34% on Cd and 19% on Se; and the lowest mode of the waves that double the cell, at q = (1/2, 1/2, 0), is 25 cm⁻¹, moving the atoms mostly perpendicular to c, with 59% of its kinetic energy on Hg, 22% on Se and 19% on Cd. Under 40 cm⁻¹ the fit can be off by tens of cm⁻¹, and can hide a weak instability.", "A separate calculation of its harmonic spectrum, by frozen waves, found no imaginary mode at its own wavevectors."]}, "run_times": {"this_property": ["Drawing of randomly displaced supercells: 1 s on 4 vCPUs (AMD EPYC).", "r²SCAN+rVV10 single point, 128 runs: from 9 s (40 atoms, 6 k-points) to 37 s (40 atoms, 12 k-points) on 16 vCPUs, summing to 33 min.", "r²SCAN+rVV10 single point, 16 runs (24 atoms, 9 k-points): 17 to 26 s each on 4 vCPUs (AMD EPYC), summing to 5.6 min.", "r²SCAN DFPT permittivity and Born charges with their ground state (8 atoms, 75 k-points, 7×7×7 k-mesh for the density and further k-points of its own for the field's response): 2.1 min on 4 vCPUs (Intel Xeon 6975P-C).", "phono3py and FourPhonon, phonon Boltzmann transport with three-phonon scattering and randomly sampled four-phonon processes, after a fit of force constants to given forces (8 atoms, 1,210 three-phonon q-points): 3.0 min on 16 vCPUs (Intel Xeon).", "Together these used 10 vCPU-hours."]}}